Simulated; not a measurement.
{"material": "amorphous La₃₇Sc₂₄Ti₂₃Zr₁₆ oxide", "nominal_atomic_percent": {"La": 13.73, "O": 62.89, "Sc": 8.91, "Ti": 8.53, "Zr": 5.94}, "how_its_cells_were_made": "The learned potential PET-MAD-S 1.6 cooled 6 melts of about 99 atoms (starting temperature 3500 to 4300 K) at 77 to 95 K/ps, with its pressure corrected to DFT's, to 45% of their starting temperature, and then to 300 K in a few ps. VASP, in r²SCAN+rVV10 without spin, then relaxed each glass's atoms and volume at 0 K. Springs kept the hot anions from pairing. So fast a quench leaves more disorder than a real glass has, and the composition may really crystallise or unmix.", "cell": "Number 1 of 6. One cell's values scatter about the glass's.", "atoms_in_the_cell": {"La": 13, "O": 61, "Sc": 9, "Ti": 8, "Zr": 6}, "structure": {"method": "A learned potential's quench, last relaxed in r²SCAN+rVV10 by our DFT code.", "cubic_cell_side_angstrom": 10.999, "positions_angstrom": {"La": [[7.42, 6.66, 4.69], [0.22, 3.48, 0.89], [7.56, 8.13, 9.95], [5.56, 3.6, 4.78], [3.06, 9.1, 0.07], [3.44, 0.5, 3.03], [10.7, 10.7, 9.66], [1.9, 8.89, 6.81], [7.72, 1.45, 7.97], [0.29, 6.71, 9.59], [6.91, 4.76, 0.79], [6.99, 0.29, 4.32], [3.8, 1.8, 9.56]], "O": [[0.33, 10.53, 7.27], [2.37, 6.5, 10.78], [8.88, 1.22, 2.88], [9.26, 4.95, 5.25], [1.58, 1.63, 5.8], [5.25, 3.84, 9.93], [9.86, 8.35, 10.64], [5.72, 7.18, 3.08], [7.23, 4.51, 3.23], [10.27, 2.49, 5.05], [3.58, 0.27, 7.72], [0.75, 6.96, 2.5], [0.38, 4.16, 6.89], [10.17, 1.96, 7.57], [1.39, 9.02, 9.54], [0.21, 10.69, 4.44], [7.59, 2.49, 5.05], [6.62, 10.76, 6.65], [1.49, 5.28, 4.93], [10.44, 1.1, 0.73], [3.23, 3.61, 5.46], [2.58, 3.72, 8.29], [5.88, 0.21, 9.36], [10.41, 5.78, 0.58], [2.85, 9.57, 4.58], [3.16, 8.0, 2.36], [5.4, 2.79, 7.39], [3.58, 6.87, 5.76], [4.12, 0.32, 0.5], [2.72, 3.34, 0.09], [4.38, 5.24, 1.09], [6.12, 5.62, 6.42], [9.3, 7.07, 3.46], [6.54, 1.74, 0.72], [8.13, 3.81, 7.66], [4.69, 2.66, 2.65], [8.6, 1.23, 10.05], [1.43, 6.68, 7.59], [1.37, 1.91, 2.85], [5.25, 9.96, 3.03], [5.68, 8.33, 5.61], [10.68, 4.17, 3.18], [9.0, 10.72, 5.79], [7.79, 9.16, 3.65], [8.7, 9.87, 8.48], [1.75, 10.28, 1.81], [6.56, 8.37, 7.9], [0.11, 4.09, 9.61], [7.77, 7.19, 1.16], [8.82, 8.03, 6.1], [7.12, 5.79, 9.64], [7.59, 10.43, 1.01], [2.3, 4.39, 2.62], [3.98, 8.46, 7.99], [4.75, 1.26, 4.93], [4.31, 5.73, 8.18], [0.43, 8.03, 4.95], [1.36, 1.51, 9.39], [8.74, 3.25, 1.29], [5.59, 9.01, 0.2], [10.42, 9.29, 2.47]], "Sc": [[9.72, 9.12, 4.48], [2.48, 6.28, 1.79], [1.39, 8.81, 3.27], [3.57, 1.79, 6.39], [10.86, 6.14, 4.27], [4.32, 8.26, 4.14], [3.55, 5.0, 9.94], [5.16, 10.07, 7.81], [0.01, 0.3, 2.45]], "Ti": [[0.75, 2.94, 8.45], [4.98, 7.24, 6.97], [5.96, 0.06, 0.2], [7.98, 9.38, 6.94], [10.86, 0.68, 5.98], [8.45, 1.36, 0.86], [3.63, 3.68, 1.66], [9.65, 3.67, 6.49]], "Zr": [[9.85, 7.46, 1.53], [6.23, 4.58, 8.21], [8.84, 3.25, 3.52], [2.47, 5.25, 6.7], [6.58, 8.68, 2.1], [1.25, 3.26, 4.4]]}}, "density": {"method": "The volume that VASP's r²SCAN+rVV10 gave after the learned potential's quench.", "known_error": "It was 4% from the measured density (root mean square) in 45 oxide glasses and dense films.", "g_per_cm3": 5.14}, "thermal_conductivity": {"method": "Calculated by the harmonic theory of Allen and Feldman, in r²SCAN+rVV10 without spin, by our plane-wave PAW DFT code. That relaxed the cell's atoms again at its volume, to 0.003 eV/Å, and found its force constants by perturbation theory, at 500 eV and Γ. They were interpolated to 4×4×4 wavevectors, with the long-ranged forces of the Born charges. A mode's diffusivity sums its couplings to the others by the heat flux, and we gave that sum's delta function a Gaussian's standard deviation of 1.1 meV, which is four spacings of the lower half of the modes. The modes have Bose–Einstein statistics, and the structure is frozen at every temperature. Anharmonicity, the long free paths of sound waves, any electrons' heat and a film's interfaces are left out.", "known_error": "It usually reads low, and it failed its check on films. For about 55 bulk oxide glasses at room temperature, it gave a median 0.8 of the measured value, and 0.65 to 1.1 for eight in ten. About a quarter of those were measured as diffusivities, which we multiplied by our own heat capacities. For 19 oxide and nitride films the median was 0.8 too, but that range was 0.5 to 1.6, and it predicted the changes between one laboratory's films no better than assuming none. In–Zn and In–Ga–Zn oxides read 0.45 to 0.75, and no oxide of Hf or Zr could be checked. Other temperatures are nearly unchecked, and the cold values can be much lower still, as Si₃N₄'s was at 100 K.", "at_300_k_w_per_m_k": 0.84, "along_x_y_and_z_at_300_k_w_per_m_k": [0.875, 0.81, 0.836], "by_temperature_w_per_m_k": {"100 K": 0.403, "150 K": 0.574, "200 K": 0.696, "250 K": 0.781, "300 K": 0.84, "400 K": 0.912, "500 K": 0.951, "600 K": 0.974}}, "dielectric_response": {"method": "Perturbation theory in r²SCAN+rVV10 by our DFT code, on a shifted 2×2×2 mesh, with the ions' part from the harmonic modes at Γ. One soft mode can dominate that part in a cell.", "known_error": "These weren't themselves checked against measurements. In 356 oxide cells both constants were a median 2% above those of a method in VASP, whose static constant erred by about 25% against measured oxides. That one was 1.6 to 1.8 times too high for five of nine films with much La or Zr, and only 0.4 to 0.6 of the four highest measured constants, those of Nb₂O₅, SrTa₂O₆, LaLuO₃ and a bismuth borate.", "electronic_dielectric_constant": 4.44, "static_dielectric_constant": 22.4, "mean_born_charges_e": {"La": 4.26, "O": -2.53, "Sc": 3.68, "Ti": 4.45, "Zr": 5.0}}, "run_times": ["r²SCAN+rVV10 relaxation, perturbation theory with a field and Allen–Feldman sums in our DFT code (97 atoms): 700 s on 16 vCPUs (AMD EPYC)."]}